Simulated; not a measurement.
{"formula": "Bi2ScIrO8", "space_group": "Cmmm", "property": "magnetic moments under pressure", "method": {"name": "r²SCAN, from cells of slightly less and more volume with the shape and atoms relaxed, at 0 K", "program": "dft", "known_error": "In our tests of r²SCAN on three strongly magnetic metals, the net moment's fall with pressure was within 12% of the measured one in two of them, but three times too small in YFe₂, and in 29 crystals whose d ln m/d ln V was 1 or more, another meta-GGA found no magnetic order in half, and typically differed by a factor of two in the rest."}, "notes": ["The values leave out spin–orbit coupling.", "The remaining notes are on the crystal's structure and ground state.", "Without a U, r²SCAN can turn an insulating oxide or halide with moments into a metal.", "The magnetic orders were compared without spin–orbit coupling, which is strong on Ir, and can change which is lowest.", "r²SCAN can give a metal moments that are too large, or that the real one lacks, and can choose the wrong order."], "caution": "The crystal's structure or ground state is in some doubt; see the notes after the results.", "structure": {"cell": {"a": 6.87, "b": 6.868, "c": 6.698}, "sites": [["Bi", "4k", 0, 0, 0.2505], ["Sc", "2b", 0.5, 0, 0], ["Ir", "2c", 0.5, 0, 0.5], ["O", "4g", 0.1959, 0, 0], ["O", "4h", 0.222, 0, 0.5], ["O", "8n", 0, 0.3198, 0.2624]], "relaxed_in": "r²SCAN", "starting_structure": "a calculated one from the Alexandria database"}, "values": {"log_moment_slope_with_log_volume": 2.96, "hydrostatic_bulk_modulus_GPa": 131}, "ground_state": {"method": "r²SCAN", "program": "dft", "energy_above_hull_meV_per_atom": 102, "magnetic_order": "ferromagnetic", "kind_of_order_is_decided_in_this_method": false}, "notes_on_the_results": {"notes": ["With 2% less and more volume (steps of 0.02 in ln V), and the shape and atoms relaxed, in the same magnetic order, the pressure changes by +2.76 and −2.46 GPa, which is a bulk modulus of 131 GPa. Each 1% of volume changes a by 0.44%, b by 0.49% and c by 0.08%.", "The integral of the spin density's size, which is 0.12 μB per atom, changes by −6.09% when squeezed and by +5.73% when stretched, so d ln m/d ln V is 2.96. The net moment changes by −0.082 and +0.070 μB per formula unit.", "The remaining notes are on the crystal's structure and ground state.", "The magnetic order is undecided, since the lowest states are too close to rank with confidence.", "Spin–orbit coupling takes the ground state's density of states at the Fermi level from 0.25 to 0.31 per eV per atom."]}, "run_times": {"this_property": ["r²SCAN relaxation in a fixed cell, 6 runs (12 atoms, 576 k-points, spin-polarised): from 17 s (3 steps) to 48 s (5 steps) on 16 vCPUs, summing to 3.0 min."]}}